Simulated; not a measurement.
{"formula": "Ba2Ca2Mg15", "space_group": "R-3m", "property": "relaxed structure and formation energy", "method": {"name": "r²SCAN", "program": "dft", "known_error": "On alloys and other crystals with few anions or none in our tests, it missed measured formation enthalpies by 0.05 eV per atom and volumes by 1.5% on average. Its competing phases and elements may have used any of our builds. Put on one zero, their energies agreed within 0.13 meV per atom in nine of ten, but about one magnetic run in fifty ended in another state."}, "notes": ["A learned potential took the relaxation's first steps, and DFT finished it. No distortion of lower symmetry was looked for, except any that an order of spins or orbitals brings, so the crystal may be unstable against one.", "The hull is built from a list of measured and predicted phases of these elements, in the same method. Most of those were relaxed by a learned potential and then loosely by DFT, which in a few left the potential's cell as it was.", "The states at the Fermi level are averaged over about 0.1 eV.", "A label such as Mg1 counts that element's sites, in the structure's order.", "The formation energy is relative to bcc Ba, fcc Ca and hcp Mg.", "Our list of phases has no other structure of this formula, so none was compared."], "values": {"formation_energy_eV_per_atom": -0.058, "energy_above_hull_meV_per_atom": 35, "cohesive_energy_eV_per_atom": 1.84, "band_gap_eV": 0.0, "states_at_fermi_level_per_eV_per_atom": 0.54, "unenhanced_sommerfeld_coefficient_mJ_per_K2_per_mol_of_atoms": 1.27, "density_g_per_cm3": 2.21, "volume_Å3_per_atom": 28.41, "magnetic_order": "none", "dimensions_of_bonding": 3, "is_polar": false, "nearest_neighbours_Å": {"Mg–Mg": 3.09, "Ca–Ca": 3.25, "Ba–Ca": 3.75}, "neighbours": {"Ba": "1 Ca at 3.75 Å and 18 Mg at 3.82 to 4.20 Å", "Ca": "1 Ca at 3.25 Å, 12 Mg (3 at 3.31, 3 at 3.43 and 6 at 3.64 Å) and 1 Ba at 3.75 Å", "Mg1": "8 Mg (4 at 3.09 and 4 at 3.19 Å), 2 Ca at 3.31 Å and 2 Ba at 4.20 Å [icosahedron]", "Mg2": "8 Mg (2 at 3.09, 4 at 3.26 and 2 at 3.27 Å), 2 Ca at 3.64 Å and 2 Ba at 3.86 Å", "Mg3": "8 Mg at 3.13 to 3.27 Å, 1 Ca at 3.43 Å and 3 Ba (1 at 3.82, 1 at 4.08 and 1 at 4.11 Å) [distorted icosahedron]"}, "lowest_mixture_of_other_formulas": [{"formula": "Ba2Mg17", "space_group": "R-3m", "share_of_atoms": 0.357, "formation_energy_eV_per_atom": -0.068, "structure_is_from": "the Materials Project"}, {"formula": "Ba6Mg23", "space_group": "Fm-3m", "share_of_atoms": 0.327, "formation_energy_eV_per_atom": -0.084, "structure_is_from": "the Materials Project"}, {"formula": "CaMg2", "space_group": "P6_3/mmc", "share_of_atoms": 0.316, "formation_energy_eV_per_atom": -0.131, "structure_is_from": "the Materials Project"}], "energy_above_that_mixture_meV_per_atom": 35}, "structure": {"cell": {"a": 10.94, "c": 15.622}, "sites": [["Ba", "6c", 0, 0, 0.3437], ["Ca", "6c", 0, 0, 0.1039], ["Mg", "9d", 0.5, 0, 0.5], ["Mg", "18f", 0.2979, 0, 0], ["Mg", "18h", 0.1637, 0.8363, 0.4866]], "relaxed_in": "r²SCAN", "before_relaxation": {"source": "a calculated one from the Alexandria database", "space_group": "R-3m", "cell": {"a": 10.922, "c": 15.727}, "sites": [["Ba", "6c", 0, 0, 0.3438], ["Ca", "6c", 0, 0, 0.104], ["Mg", "9d", 0.5, 0, 0.5], ["Mg", "18f", 0.2985, 0, 0], ["Mg", "18h", 0.1632, 0.8368, 0.4859]]}}, "notes_on_the_results": {"notes": ["The relaxed crystal is itself among the listed phases, one from Alexandria.", "No moments survive from a start with parallel spins."]}, "run_times": {"relaxation_and_ground_state": ["The learned potential PET-MAD, first guess at the structure, which DFT may not use (19 atoms): 12 s on 4 vCPUs (Intel Xeon).", "r²SCAN single point, 2 runs (19 atoms): 14 s (80 k-points, light settings) and 20 s (3×3×3 k-mesh, spin-polarised) on 4 vCPUs.", "r²SCAN single point, 2 runs (19 atoms): 6 s (175 k-points) and 10 s (80 k-points, spin-polarised, light settings) on 16 vCPUs (AMD EPYC).", "r²SCAN relaxation (19 atoms, 80 k-points, 4 steps): 13 s on 16 vCPUs (AMD EPYC).", "r²SCAN single point with band energies (19 atoms, 108 k-points, bands at 69 k-points): 12 s on 16 vCPUs (Intel Xeon).", "Together these used 14 vCPU-minutes."]}}